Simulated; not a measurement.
{"formula": "Na3MnIn3S8", "space_group": "R-3m", "property": "band gap", "method": {"name": "HSE06, without phonons or spin–orbit coupling", "program": "dft", "known_error": "In our tests on 44 magnetic insulators of 3d metals, HSE06 missed the measured gap, mostly an edge of absorption, by 0.7 eV on average, and was usually too wide."}, "notes": ["Whether the gap is direct is judged in the zone of the magnetic cell, which is twice as large as the crystal's primitive cell and folds its bands.", "HSE06 with spin–orbit coupling isn't set up here for magnets.", "Spin–orbit coupling, which is left out, may change this gap.", "The remaining notes are on the crystal's structure and ground state.", "r²SCAN can choose the wrong magnetic order, or give one to a crystal that really has none."], "values": {"band_gap_eV": 1.48, "gap_type": "direct", "least_direct_gap_eV": 1.48, "band_gap_with_spin_orbit_eV": null}, "structure": {"cell": {"a": 7.477, "c": 20.123}, "sites": [["Na", "9d", 0.5, 0, 0.5], ["Mn", "3a", 0, 0, 0], ["In", "9e", 0.5, 0, 0], ["S", "6c", 0, 0, 0.2603], ["S", "18h", 0.1533, 0.8467, 0.0684]], "relaxed_in": "r²SCAN", "starting_structure": "a calculated one from the Alexandria database"}, "ground_state": {"method": "r²SCAN", "program": "dft", "energy_above_hull_meV_per_atom": 35, "band_gap_eV": 1.12, "magnetic_order": "antiferromagnetic"}, "run_times": {"this_property": ["HSE06 single point with band energies (30 atoms, 15 k-points, bands at 6 k-points, spin-polarised): 3.5 min on 32 vCPUs (Intel Xeon).", "PBEsol+U single point (30 atoms, 4 k-points, spin-polarised): 17 s on 4 vCPUs (Intel Xeon).", "HSE06 single point (30 atoms, 15 k-points, spin-polarised): 73 s on 32 vCPUs (Intel Xeon).", "Together these used 2.5 vCPU-hours."]}}